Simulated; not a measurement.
{"formula": "Sc6Pd5Ag", "space_group": "Immm", "property": "Bader charges", "method": {"name": "r²SCAN, with Bader's analysis of the density", "program": "our DFT code", "known_error": "In our tests on over 100 crystals, our DFT code's and VASP's mean charges of an element differed by 0.01 e in the median, and by about 0.3 e at most, in perchlorates, where our DFT code's match a calculation with all the electrons."}, "notes": ["A Bader charge is not an oxidation state: in a salt it's usually smaller, and in an alloy it also counts how the atoms share the space.", "Our own script averages the atoms' charges, and gives any maximum of the density on a bond between two like atoms of a non-metal or metalloid to those atoms.", "Electrons between the atoms, as in an electride, count as an atom's unless the density has a maximum there."], "values": {"mean_charges_e": {"Sc": 1.59, "Pd": -1.65, "Ag": -1.28}, "mean_basin_volumes_Å3": {"Sc": 11.1, "Pd": 25.5, "Ag": 24.4}}, "structure": {"cell": {"a": 4.68, "b": 6.654, "c": 14.013}, "sites": [["Sc", "4g", 0, 0.2432, 0], ["Sc", "8l", 0, 0.2533, 0.3307], ["Pd", "2b", 0, 0.5, 0.5], ["Pd", "4i", 0, 0, 0.1678], ["Pd", "4j", 0.5, 0, 0.3361], ["Ag", "2c", 0.5, 0.5, 0]], "relaxed_in": "r²SCAN", "starting_structure": "a calculated one from the Alexandria database"}, "ground_state": {"method": "r²SCAN", "program": "our DFT code", "energy_above_hull_meV_per_atom": 5, "magnetic_order": "none"}, "run_times": {"this_property": ["Our DFT code, r²SCAN single point with Bader charges (12 atoms, 432 k-points): 12 s on 16 vCPUs (AMD EPYC)."]}}